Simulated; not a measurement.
{"series": "Binding of C₂H₃N₃, to give Fe(II) with n × 1,2,4-triazole, at a net charge of +2", "what_changes": "the number of ligands, n", "about": "These values are gathered from the members' own records, and the series may have further members that aren't given here. A pair of members is compared in the methods that have both. The methods disagree on it if two put it in opposite orders, each by more than any stated margin, and it's otherwise too close to tell if one is within that margin. Signs are counted likewise. A percentage is null where the mean size is within the margin. Agreement between methods doesn't show that they're right.", "quantities": [{"quantity": "log₁₀ K of binding, with 12 outer waters", "methods_and_checks": ["Single points in def2-TZVPD and SMD water, with any CCSD(T) in a local approximation (DLPNO) and near its basis limit, on B3LYP-D4's structures and vibrations of the lowest forms that a learned potential proposed, at 25 °C. Any CCSD(T) has ωB97M-V's outer waters. All methods share their arrangements, which scatter by about 6 kJ/mol a solute, so small differences between members may be chance. Against 553 binding constants that were measured, or follow from measured constants, ωB97M-V's values with 12 outer waters were 2.5 powers of ten off on average (50% of their mean size), with a mean error of +1.8. The other methods' average misses were: PBE0-D3(BJ) 3.3, r²SCAN-D4 2.9, CCSD(T) 2.5 (on 131). Between like-charged cases that differ only in the ion or the ligand, the 2741 changes were off by 67% of their measured mean size, and 92% of the 1754 of a power of ten or more had the right sign. Within one oxidation state, the 2708 changes were off by 67% of their measured mean size, and 92% of the 1736 of a power of ten or more had the right sign. The check of ωB97M-V, whose marks were 2 powers of ten, 50% and 85%, was missed."], "members": [{"member": "n = 1", "note": "[Fe(H₂O)₆]²⁺ + C₂H₃N₃ ⇌ [Fe(C₂H₃N₃)(H₂O)₅]²⁺ + H₂O.", "ωB97M-V": 3.7, "PBE0-D3(BJ)": 4.0, "r²SCAN-D4": 3.9}, {"member": "n = 2", "note": "[Fe(C₂H₃N₃)(H₂O)₅]²⁺ + C₂H₃N₃ ⇌ [Fe(C₂H₃N₃)₂(H₂O)₄]²⁺ + H₂O.", "ωB97M-V": -0.8, "PBE0-D3(BJ)": -0.5, "r²SCAN-D4": -0.2}], "agreement": {"margin": 0.5, "all methods": {"on_each_member's_sign": {"agree": 1, "disagree": 0, "too_close_to_tell": 1}, "on_each_pair's_order": {"agree": 1, "disagree": 0}}, "PBE0-D3(BJ) against ωB97M-V": {"on_each_member's_sign": {"agree": 1, "disagree": 0, "too_close_to_tell": 1}, "on_each_pair's_order": {"agree": 1, "disagree": 0}, "mean_difference": 0.3, "mean_absolute_difference_as_percent_of_the_mean_size": 13.3, "mean_absolute_difference_in_changes_between_members_as_percent_of_their_mean_size": 0.0}, "r²SCAN-D4 against ωB97M-V": {"on_each_member's_sign": {"agree": 1, "disagree": 0, "too_close_to_tell": 1}, "on_each_pair's_order": {"agree": 1, "disagree": 0}, "mean_difference": 0.4, "mean_absolute_difference_as_percent_of_the_mean_size": 17.8, "mean_absolute_difference_in_changes_between_members_as_percent_of_their_mean_size": 8.9}}}, {"quantity": "log₁₀ K of binding, with no outer waters", "methods_and_checks": ["Single points in def2-TZVPD and SMD water, with any CCSD(T) in a local approximation (DLPNO) and near its basis limit, on B3LYP-D4's structures and vibrations of the lowest forms that a learned potential proposed, at 25 °C. Each species' form was chosen by ωB97M-V, allowing for outer waters, and so needn't be its lowest without them, or in another method. Against 553 binding constants that were measured, or follow from measured constants, ωB97M-V's values with no outer waters were 9.3 powers of ten off on average (185% of their mean size), with a mean error of +9.3. The other methods' average misses were: PBE0-D3(BJ) 10.0, r²SCAN-D4 10.1, LC-ωPBE-D3(BJ) 10.4, CCSD(T) 9.1 (on 188). Between like-charged cases that differ only in the ion or the ligand, the 2741 changes were off by 121% of their measured mean size, and 93% of the 1754 of a power of ten or more had the right sign. Within one oxidation state, the 2708 changes were off by 120% of their measured mean size, and 93% of the 1736 of a power of ten or more had the right sign. The check of ωB97M-V, whose marks were 2 powers of ten, 50% and 85%, was missed."], "members": [{"member": "n = 1", "note": "[Fe(H₂O)₆]²⁺ + C₂H₃N₃ ⇌ [Fe(C₂H₃N₃)(H₂O)₅]²⁺ + H₂O.", "ωB97M-V": 1.7, "PBE0-D3(BJ)": 2.1, "r²SCAN-D4": 1.6, "LC-ωPBE-D3(BJ)": 2.7}, {"member": "n = 2", "note": "[Fe(C₂H₃N₃)(H₂O)₅]²⁺ + C₂H₃N₃ ⇌ [Fe(C₂H₃N₃)₂(H₂O)₄]²⁺ + H₂O.", "ωB97M-V": -2.5, "PBE0-D3(BJ)": -1.8, "r²SCAN-D4": -2.0, "LC-ωPBE-D3(BJ)": -1.7}], "agreement": {"margin": 0.5, "all methods": {"on_each_member's_sign": {"agree": 2, "disagree": 0}, "on_each_pair's_order": {"agree": 1, "disagree": 0}}, "PBE0-D3(BJ) against ωB97M-V": {"on_each_member's_sign": {"agree": 2, "disagree": 0}, "on_each_pair's_order": {"agree": 1, "disagree": 0}, "mean_difference": 0.55, "mean_absolute_difference_as_percent_of_the_mean_size": 26.2, "mean_absolute_difference_in_changes_between_members_as_percent_of_their_mean_size": 7.1}, "r²SCAN-D4 against ωB97M-V": {"on_each_member's_sign": {"agree": 2, "disagree": 0}, "on_each_pair's_order": {"agree": 1, "disagree": 0}, "mean_difference": 0.2, "mean_absolute_difference_as_percent_of_the_mean_size": 14.3, "mean_absolute_difference_in_changes_between_members_as_percent_of_their_mean_size": 14.3}, "LC-ωPBE-D3(BJ) against ωB97M-V": {"on_each_member's_sign": {"agree": 2, "disagree": 0}, "on_each_pair's_order": {"agree": 1, "disagree": 0}, "mean_difference": 0.9, "mean_absolute_difference_as_percent_of_the_mean_size": 42.9, "mean_absolute_difference_in_changes_between_members_as_percent_of_their_mean_size": 4.8}}}, {"quantity": "the product's shortest bond from the centre to that ligand, in Å", "methods_and_checks": ["B3LYP-D4 in C-PCM water, with no outer waters. Each species' form was chosen by ωB97M-V, allowing for outer waters, and so needn't be its lowest without them, or in another method."], "members": [{"member": "n = 1", "note": "In [Fe(C₂H₃N₃)(H₂O)₅]²⁺.", "B3LYP-D4": 2.132}, {"member": "n = 2", "note": "In [Fe(C₂H₃N₃)₂(H₂O)₄]²⁺.", "B3LYP-D4": 2.147}]}]}